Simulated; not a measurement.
{"formula": "MnRhPt2", "space_group": "Cmmm", "property": "orbital make-up of the electronic states", "method": {"name": "r²SCAN, with Löwdin's projections of the states", "program": "our DFT code", "known_error": "In our tests on 61 crystals, our DFT code and VASP agreed within 0.05 eV on a centre and 1 point on a share nine times in ten, but another choice of orbitals often changes a share by 10 to 60% of itself, and typically moves a centre by 0.1 eV, or by 0.3 for an early metal's d and 0.7 for a metal's p."}, "notes": ["Our DFT code projects the states on free atoms' orbitals, made orthogonal by Löwdin's method, and our own script averages over energy, so counts and shares are approximate.", "A shell's centre is the mean energy of the middle 80% of its filled states, over all its element's atoms, and its marks are the means around their 10% and 90% points. Its count includes its share of the bonds, so a formally empty shell has one too.", "Energies are from the Fermi level, and states are counted down to −12 eV. A shell may have gaps between its marks, so its centre is a mean and needn't be a level. Weight in a distant band can pull a mark far out, and the centre too.", "Densities of states are of both spins, and are converged to about 5%, except beside narrow peaks and in dips. Those at the Fermi level are averaged over about 0.1 eV, so beside a steep edge they take in its tail.", "The rest of the states lies in shells that aren't named, such as most elements' outer s, or in no orbital, as between the atoms. Most metals' empty p shells aren't projected on, so their neighbours' counts and shares take in part of that weight.", "These states are calculated without spin–orbit coupling, which would split Pt 5d.", "The remaining notes are on the crystal's structure and ground state.", "r²SCAN can give a metal moments that are too large, or that the real one lacks, and can choose the wrong order."], "values": {"filled_shells": {"Mn 3d": {"electrons_per_atom": 5.5, "centre_eV": -3.15, "lower_mark_eV": -5.4, "upper_mark_eV": -1.2}, "Rh 4d": {"electrons_per_atom": 8.2, "centre_eV": -2.75, "lower_mark_eV": -5.7, "upper_mark_eV": -0.6}, "Pt 5d": {"electrons_per_atom": 9.0, "centre_eV": -3.74, "lower_mark_eV": -5.9, "upper_mark_eV": -1.2}}, "states_at_the_fermi_level_per_eV_per_atom": 0.68, "mean_states_per_eV_per_atom_in_ranges_from_the_fermi_level": {"−1.5 to 0 eV": 1.01, "−0.3 to 0 eV": 0.66, "0 to 0.3 eV": 0.79, "0 to 1.5 eV": 0.6}, "shares_at_the_fermi_level_percent": {"Pt 5d": 43, "Rh 4d": 42, "Mn 3d": 5, "the rest": 10}, "states_at_the_fermi_level_per_eV_per_atom_of_its_element": {"Mn 3d": 0.15, "Rh 4d": 1.13, "Pt 5d": 0.58}}, "structure": {"cell": {"a": 5.484, "b": 7.709, "c": 2.757}, "sites": [["Mn", "2a", 0, 0, 0], ["Rh", "2b", 0.5, 0, 0], ["Pt", "4f", 0.25, 0.25, 0.5]], "relaxed_in": "r²SCAN", "starting_structure": "a calculated one from the Alexandria database"}, "ground_state": {"method": "r²SCAN", "program": "our DFT code", "energy_above_hull_meV_per_atom": 12, "magnetic_order": "antiferromagnetic"}, "repeats": [{"of": "the analysis of the shells", "report": ["Our own script projected VASP's r²SCAN states of our DFT code's structure on free atoms' orbitals, made orthogonal by Löwdin's method, so counts and shares are approximate.", "Filled states per atom, of the shells that this analysis covers, with their centre, and in brackets their mean energies around the 10% and the 90% mark: Mn 3d, 5.5 electrons at −3.15 eV (−5.37 to −1.23); Rh 4d, 8.2 electrons at −2.74 eV (−5.65 to −0.63); Pt 5d, 9.0 electrons at −3.74 eV (−5.93 to −1.19).", "Energies are from the Fermi level, and states are counted down to −12 eV. A shell may have gaps between its marks, and a little weight in a distant band can pull either one far out."]}, {"of": "the analysis of the Fermi level", "report": ["Our own script projected VASP's r²SCAN states of our DFT code's structure on free atoms' orbitals, made orthogonal by Löwdin's method, so counts and shares are approximate.", "States at the Fermi level, per eV and per atom of each element: Mn 3d 0.134, Rh 4d 1.040 and Pt 5d 0.528. So the states there are 5% Mn 3d, 42% Rh 4d, 43% Pt 5d and 10% in other orbitals.", "All the states, of both spins, per eV and atom: 0.621 at the Fermi level. Below it they average 0.656 over 0.3 eV and 1.010 over 1.5 eV, and above it 0.794 and 0.599.", "Within 1.5 eV of the Fermi level, and averaged over about 0.1 eV, that density is highest (1.36) at −1.10 eV. It is lowest (0.40) at +1.00 eV."]}], "notes_on_the_results": {"notes": ["Within 1.5 eV of the Fermi level the density of states, per eV and atom and averaged over about 0.1 eV, is highest (1.36) at −1.10 eV. Within 1.5 eV of the Fermi level it is lowest (0.40) at +1.00 eV."]}, "run_times": {"this_property": ["Our DFT code, r²SCAN single point with density of states (8 atoms, 448 k-points, 2,700-point k-mesh for the density of states, spin-polarised): 63 s on 16 vCPUs (Intel Xeon)."]}}